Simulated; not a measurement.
{"material": "amorphous ZrO₂ on Si₃Ge", "family": "amorphous insulators on silicon, germanium and other cubic channels", "design": {"channel": "Si3Ge", "host": "Zr", "guest": null, "share": 0.2, "nitrogen": 0}, "what": "band alignment of amorphous ZrO₂ and Si₃Ge(001), as the mean of 10 stacks", "method": "A stack is periodic, with two abrupt interfaces on Si₃Ge(001), and has no native oxide, interlayer, hydrogen or fixed charge. The insulator has just enough extra anions to take the electrons of the faces' cut bonds. The channel is an unstrained, ordered cell of eight atoms, and not a random alloy. The insulator was melted and quenched between the faces by the learned potential PET-MAD, with every mass set to 25 u, under restraints that keep the channel whole, its back bonds free of anions, the anions apart and the film unpolarised. Then r²SCAN relaxed it for up to about eight steps at one k-point, with the channel's inner planes held, and lined up the two sides by the potentials at their atoms. The insulator's edges are medians over 6 cells of the glass alone, which PET-MAD quenched and r²SCAN relaxed. They are from PBE0 with 1/ε∞ of exact exchange, in one snapshot of PET-MAD's zero-point and 300 K vibrations. The channel's edges are HSE06's at r²SCAN's lattice, with the valence edge raised as spin–orbit coupling raises r²SCAN's. The code is our DFT code, but for the channel's lattice and spin–orbit shift and the glass's ε∞, which are VASP's. The optical permittivity is from r²SCAN in VASP.", "check_against_measurements": {"summary": "This method failed its check, against internal photoemission from one group on 12 channels and photoemission from seven groups on silicon. Between channels, a change in the insulator's conduction edge over the channel's valence edge was 0.68 eV off (root mean square), where 0.5 was allowed and predicting no change gives 0.70. A change of insulator was 0.69 eV off for electrons, against 0.64, and 0.87 for holes, against 0.92. Without silica, both were about twice as far off as predicting no change. Against internal photoemission, the conduction edges of insulators other than silica lay 0.5 eV too low on silicon, on average, and 0.5 eV too high on germanium. Barriers for holes were 0.7 eV too high on average, and Al₂O₃'s and HfO₂'s on silicon 0.9 to 2.3 eV too high. Nine of the alloy channels weren't compared, SiGe among them. The channel's gap, which the barrier for electrons subtracts, is unchecked, as are the density, the permittivity and the bonds.", "properties": {}}, "caveats": ["The potential feels no long-range field, and it sets where the ions near the interface end up, and so the interface's dipole. Melting eight pairs again in r²SCAN moved their mean barriers by up to 0.7 eV, and the standard errors leave that out.", "A stack has a gap if r²SCAN gives it over 0.3 eV at its one k-point. The others are averaged in, and the mean is unsound if they are the majority.", "By our own rule, a cell is partly crystallised if its cations' strongest Bragg peak is over half a perfect crystal's. Glassy ones have 0.15 to 0.4 of it, and some lie between.", "The hybrid's gaps of these glasses can miss those of real films by about 2 eV either way. Silica's is 9.9 eV against a measured 8.9 (Afanas'ev and Stesmans, 2000)."], "against_photoemission": "This very pair wasn't compared. In the check's ZrO₂ on Si, the insulator's conduction edge over the channel's valence edge is 0.57 eV below the median of 3 series of measurements (whose values span 1.0 eV), and the barrier for holes is 0.30 eV above the median of 3 series of measurements (whose values span 0.6 eV). This design may miss by another amount.", "percent_of_stacks_with_a_gap": 100.0, "channel_gap_ev": 0.915, "values": {"electron_barrier_ev": null, "hole_barrier_ev": null, "insulator_gap_ev": 5.448, "density_g_cm3": 5.262, "optical_permittivity": 4.525}, "standard_errors_of_sampling": {"electron_barrier_ev": 0.059, "hole_barrier_ev": 0.056, "insulator_gap_ev": 0.046, "density_g_cm3": 0.034, "optical_permittivity": 0.04}, "standard_deviation_between_stacks_ev": 0.155, "with_the_glass_edges_from": {"r2scan": {"electron_barrier_ev": null, "hole_barrier_ev": null}, "hse06": {"electron_barrier_ev": null, "hole_barrier_ev": null}, "dielectric_dependent_pbe0_at_rest": {"electron_barrier_ev": null, "hole_barrier_ev": null}}, "partly_crystallised_but_counted_with_the_rest": {"stacks": "0 of 10", "cells_of_the_glass": "0 of 6"}, "definitions": "The barrier for holes is the channel's valence edge less the insulator's, and that for electrons is the insulator's conduction edge less the channel's. By our own rule, the glass's valence edge passes over one filled level for every 20 anions, which in oxides usually puts it 0.2 to 0.7 eV under the highest, and with nitrogen can put it further. Its conduction edge passes over up to as many empty levels that are spread over fewer than ten atoms.", "notes_on_the_results": {"why_null": "On silicon, melts by this potential put the conduction edges of Al₂O₃, AlN and ZrO₂ 0.9 to 1.7 eV below those from internal photoemission. Si₃Ge wasn't compared, but its faces are mostly silicon, so its barriers are left null too where the cations are mostly Al or mostly Zr."}, "run_times": ["r²SCAN and HSE06 on the channel's crystal in our DFT code (8 atoms): 120 s on 16 vCPUs (Intel Xeon).", "melt, quench and vibrations of the glass with PET-MAD, 6 runs (99 atoms): 888 to 1,535 s each on 4 vCPUs (AMD EPYC, Intel Xeon).", "r²SCAN relaxation of the glass in our DFT code, 6 runs (99 atoms): 70 to 394 s each on 16 vCPUs (AMD EPYC, Intel Xeon).", "levels of the glass in our DFT code, once with HSE06 and twice with dielectric-dependent PBE0, 6 runs (99 atoms): 195 to 486 s each on 16 vCPUs (AMD EPYC, Intel Xeon).", "melt and quench of the insulator on the channel with PET-MAD, 10 runs (218 atoms): 544 to 1,538 s each on 16 vCPUs (AMD EPYC, Intel Xeon).", "r²SCAN relaxation of the stack in our DFT code, 10 runs (218 atoms): 156 to 1,355 s each on 16 vCPUs (AMD EPYC, Intel Xeon)."]}